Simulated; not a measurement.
{"fragment": "SiCl3N(CH3)2", "formula": "SiC2H6NCl3", "face": "Ti₅Si₃(0001)", "about": "Part of a network of reactions for the thermal atomic layer deposition of Ti5Si3 on itself. The slab was cut from the crystal at rev-vdW-DF2's lattice (a = 7.444, c = 5.105 Å), and is 7.7 Å thick, with its lowest 53% of atoms held and Si and Ti outermost. In rev-vdW-DF2 it had the lowest surface energy of 13 endings of 3 low-index faces that aren't polar, each in its smallest cell, at chemical potentials midway between those of the film's equilibria with its two neighbouring solids. It's a magnet in rev-vdW-DF2, with up to 0.3 μB on an atom, and the learned potentials that proposed its structures take no spin. In rev-vdW-DF2's tests of this slab with Cl, CO and an adatom, a finer k-mesh than the energies' moved an energy of adsorption by up to 0.005 eV (0.2%), and more held layers by 0.08 eV (3.8%), where the percentages are of those energies' mean size. The moments lie in the slab's held underside, and the calculated crystal has none. They vary by a few μB a cell with the method and the k-mesh, at little cost in energy. r²SCAN+rVV10 would make the clean slab a stronger magnet, and 10 meV an atom lower than without spin, but that state isn't used.", "method": "Plane-wave PAW DFT. rev-vdW-DF2 made the structures and vibrations, from starts that learned potentials proposed, and r²SCAN+rVV10, optB88-vdW and RPBE are single points on those structures. optB88-vdW is close kin to rev-vdW-DF2, so their agreement shows little, and RPBE has no dispersion, so it binds large fragments too weakly. A star marks what is adsorbed. Each fragment is alone in its cell on a clean face, where a film that grows is crowded and rough. Energies are electronic, with no zero-point energy unless they say so. The slab is Ti54Si36, with its lowest 48 atoms held, in a cell of 1.44 nm² by 27.5 Å, with a dipole correction. Its k-mesh is 2×2 shifted for structures and 3×3 shifted for energies, which are extrapolated from a Gaussian smearing of 0.2 eV. Each energy had a search for lower electronic states. rev-vdW-DF2's also tested for a magnet, and the other methods have spin only where it found one. Free molecules and solids were relaxed in rev-vdW-DF2 too, in cells and meshes of their own, and each method has one cutoff for them and the slab. Atoms count as bonded within 1.22 times the sum of their covalent radii plus 0.1 Å, and hollows of different stacking aren't told apart. Wavenumbers are with the slab held still, so by the reduced mass the stretch of a bond to one of its atoms is too low, by up to about half where that atom is much the lighter.", "search": "The learned potential PET-MAD relaxed 112 starts, which were made by bringing the free molecule down onto the face, so a form that lies behind a barrier isn't among them. It then tried 96 changes to the lowest. Another learned potential relaxed 144 more starts. DFT relaxed 5 of the proposed structures.", "known_errors": ["Against 9 binding energies of H, O and small molecules on Ru, Rh and Ir, derived from measurements, the mean absolute error was 0.33 eV (29% of the mean size) in rev-vdW-DF2, 0.49 (43%) in r²SCAN+rVV10, 0.33 (29%) in optB88-vdW and 0.29 (25%) in RPBE. In rev-vdW-DF2, all of them were too strong. RPBE's error is mostly that of NH₃ and two alkanes, which it binds too weakly or not at all. In rev-vdW-DF2, 7 differences between them of over 0.2 eV (0.61 on average) were 25% off, and 100% had the right sign. So rev-vdW-DF2 missed our pass mark (0.2 eV and 25%, with differences under 50% off and 85% right in sign). Trends between faces are barely tested. No measured case had a halogen, a precursor or a large ligand, or was on Mo or a compound.", "A random 75 early fragments were searched again, about three times as hard and from another seed. In rev-vdW-DF2 that found a state over 0.1 eV lower (3% of a mean formation energy) in 6 of them, by at most 0.8 eV. The larger ones among them had had about 50 to 65 starts on PET-MAD, where later ones have 112."], "first_starts_that_became_something_else_on_PET-MAD": {"SiCl2N(CH3)2* + Cl*": 5}, "adsorption_energy_eV": {"reaction": "SiCl3N(CH3)2(g) → SiCl3N(CH3)2*", "rev-vdW-DF2": -1.1, "r²SCAN+rVV10": -1.14, "optB88-vdW": -1.16, "RPBE": 0.44, "range": "1.60 eV, 167% of their mean size (0.06 eV without RPBE)", "signs": "differ, but only by RPBE's"}, "formation_energy_eV": {"reaction": "2 CH4(g) + NH3(g) + SiH4(g) + 3 HCl(g) → SiCl3N(CH3)2* + 6 H2(g)", "rev-vdW-DF2": -2.19, "r²SCAN+rVV10": -2.15, "optB88-vdW": -2.37, "RPBE": 0.25, "range": "2.62 eV, 151% of their mean size (0.22 eV without RPBE)", "signs": "differ, but only by RPBE's"}, "desorption": {"about": "Whole, by detailed balance with an ideal gas, assuming that every collision sticks with no barrier, on 15 sites a nm². It may react sooner. The adsorbate's atoms vibrate harmonically on a rigid slab, with imaginary modes and those under 50 cm⁻¹ raised to that, which understates the entropy of what is loosely bound.", "°C": [200, 300, 400], "rev-vdW-DF2_zero_point_change_on_adsorbing_eV": 0.03, "free_energy_of_adsorption_at_10_Pa_eV": {"rev-vdW-DF2": [0.37, 0.66, 0.95], "r²SCAN+rVV10": [0.33, 0.63, 0.92], "optB88-vdW": [0.31, 0.61, 0.9]}, "log10_rate_constant_per_s": {"rev-vdW-DF2": [7.7, 9.6, 10.9], "r²SCAN+rVV10": [7.3, 9.2, 10.6], "optB88-vdW": [7.1, 9.1, 10.4], "range": [0.6, 0.5, 0.5]}, "unbound_at_this_structure_or_too_weakly_bound_for_a_rate_in": ["RPBE"]}, "in_rev-vdW-DF2": {"bonded": "N to 1 Ti; Cl to 2 Ti", "bonds_to_the_slab_Å": {"N5–Ti(s)": [2.47], "Cl11–Ti(s)": [2.57, 2.69]}, "own_bonds_Å": {"C1–N5": 1.5, "N5–C6": 1.5, "N5–Si10": 1.76, "Si10–Cl11": 2.16, "Si10–Cl12": 2.03, "Si10–Cl13": 2.06}, "bader_charge_e": -0.25, "bader_charges_e": {"C1": 0.26, "N5": -1.45, "C6": 0.26, "Si10": 2.79, "Cl11": -0.84, "Cl12": -0.73, "Cl13": -0.72}, "work_function_eV": {"clean": 4.54, "with_it": 3.82}, "d_band_centre_of_the_bonded_atoms_when_clean_eV": 0.95, "moment_of_the_cell_μB": {"clean": 2.07, "with_it": 2.03}, "largest_move_of_a_slab_atom_Å": 0.3, "wavenumbers_cm-1": "25 51 57 76 79 106 142 167 187 199 209 219 273 286 311 312 403 415 501 579 676 874 979 1081 1082 1135 1204 1389 1414 1416 1430 1433 1447 2909 2924 2983 3002 3032 3044", "poses_and_their_eV_above_it_on_the_structures_mesh": [["N to 1 Ti; Cl to 2 Ti", 0.0], ["Cl to 1 Ti (×2)", 0.01], ["Cl to 1 Ti (×3)", 0.01], ["Cl to 1 Ti (×2)", 0.07]], "structure_Å": "C1 0.00 0.00 2.96; H2 0.56 0.72 2.35; H3 0.26 0.13 4.02; H4 -1.07 0.19 2.81; N5 0.36 -1.38 2.50; C6 1.79 -1.64 2.89; H7 1.89 -1.69 3.99; H8 2.40 -0.80 2.52; H9 2.15 -2.56 2.42; Si10 -0.69 -2.62 3.18; Cl11 -2.39 -2.97 1.90; Cl12 0.20 -4.41 3.50; Cl13 -1.51 -2.00 4.96; Ti(s) -0.01 -1.50 0.06; Ti(s) -1.80 -4.34 -0.20; Ti(s) -3.38 -1.60 -0.20"}, "doubts": ["Some of these results are doubtful; see the notes after them."], "notes_on_the_results": {"doubts": ["It has no spin in r²SCAN+rVV10, which would make the slab a stronger magnet. Its energy includes rev-vdW-DF2's change with spin less the clean slab's, of -0.02 eV.", "It had the program's warning on its electronic state: unconfirmed state.", "In DFT 1 of its 5 starts didn't stay whole, and the lowest of those became SiCl2N(CH3)2* + Cl*, so this minimum may be a high and short-lived one, whose energy is no guide to how strongly the face binds it."]}, "run_times": ["a search for a fragment's poses with the learned potential PET-MAD (103 atoms): 1,429 s on 16 vCPUs (AMD EPYC).", "relaxations with a learned potential, and not DFT (103 atoms): 32 s on one shared H100.", "rev-vdW-DF2 relaxation of a slab, 6 runs (90 to 103 atoms): 360 to 1,595 s each on 16 vCPUs (AMD EPYC, Intel Xeon).", "rev-vdW-DF2 single point on a slab, with a search for lower electronic states, 4 runs (90 to 103 atoms): 103 to 3,225 s each on 16 vCPUs (AMD EPYC, Intel Xeon).", "r²SCAN+rVV10 single point on a slab, with a search for lower electronic states, 2 runs (90 to 103 atoms): 168 to 227 s each on 16 vCPUs (AMD EPYC).", "optB88-vdW single point on a slab, with a search for lower electronic states (90 atoms): 2,312 s on 16 vCPUs (Intel Xeon).", "RPBE single point on a slab, with a search for lower electronic states (90 atoms): 973 s on 16 vCPUs (AMD EPYC).", "rev-vdW-DF2 single point on a slab, with a search for lower electronic states, 2 runs (103 atoms): 1,086 to 1,515 s each on 32 vCPUs (AMD EPYC, Intel Xeon).", "rev-vdW-DF2 force constants of an adsorbate by finite differences in the DFT code, 3 runs (103 atoms): 1,198 to 7,282 s each on 16 vCPUs (AMD EPYC, Intel Xeon).", "optB88-vdW single point on a slab, with a search for lower electronic states (103 atoms): 940 s on 32 vCPUs (AMD EPYC).", "RPBE single point on a slab, with a search for lower electronic states (103 atoms): 485 s on 32 vCPUs (AMD EPYC)."]}